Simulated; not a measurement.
{"material": "amorphous Hf₆₇Ti₃₃ oxide", "family": "amorphous high-κ oxides", "design": {"base": "Hf", "second": "Ti", "second_percent": 33, "third": null, "third_percent": 0, "fourth": null, "fourth_percent": 0, "nitrogen": 0}, "nominal_atomic_percent": {"Hf": 22.33, "O": 66.67, "Ti": 11.0}, "method": "One cell of this glass, which learned potentials quenched from the melt and DFT then relaxed. One cell's values scatter about the glass's. Springs kept the hot anions from pairing. So fast a quench leaves more disorder than a real glass has, and the composition may really crystallise or unmix. VASP then calculated the cells in r²SCAN+rVV10 at one k-point, without spin. A cell counts as relaxed if no force is over 0.15 eV/Å. A learned potential proposes how the ions follow a strain or a field, and directions in which it slides are pinned. That can leave one cell's modulus a fifth too high. The moduli are Voigt's averages, an upper bound. Neighbours are counted within 1.32 times the cation's usual distance to its three nearest anions, and their means are over the cations. The mean bond length averages each kind of bond's median. The formation energy is from the elements' crystals and molecules, whose runs had their own cutoff and k-meshes, with no correction. The electrons' responses are plain r²SCAN's. The spectrum is of independent electrons on a finer mesh, with the empty bands raised by HSE06's shift. Tauc's line is fitted where α is 30,000 to 200,000 per cm, and no gap is given where it ends well below the cells' lowest transitions. The index is at 633 nm, from ε∞ in a finite field, with that spectrum's dispersion.", "check_against_measurements": {"summary": "Against measurements on dense films and bulk glasses of oxides and oxynitrides, this method's mean error, and its root-mean-square error in a change, were: density 1% low and 5% (45 cases); Young's modulus 18% low and 21% (29 cases); index 1% high and 3% (34 cases); dielectric constant κ 3% low and 37% (76 cases); Tauc gap 13% low and 23% (31 cases, and 1 with no value). Over amorphous materials of all sorts, they were 1% high and 2% for 50 bond lengths, and 1% high and 13% for 53 coordination numbers. No formation energy or thermal conductivity was compared.", "properties": {"density": {"bar": "met", "least_change_taken_as_resolved": "12%"}, "Young's modulus": {"bar": "missed, with an error in a change of 21% (23% among films), against a bar of 11% and 64% for predicting no change", "least_change_taken_as_resolved": "26%"}, "refractive index": {"bar": "missed, with an error in a change of 4.1% among films, against a bar of 3.5% and 19% for predicting no change", "least_change_taken_as_resolved": "7%"}, "dielectric constant κ": {"bar": "missed, with an error in a change of 37% (45% among films), against a bar of 15% and 90% for predicting no change", "least_change_taken_as_resolved": "57%"}, "Tauc gap": {"bar": "missed, with an error in a change of 23%, against a bar of 9% and 39% for predicting no change", "least_change_taken_as_resolved": "26%"}, "mean bond length": {"bar": "missed, with an error in a change of 2.7% among films, against a bar of 2% and 22% for predicting no change", "least_change_taken_as_resolved": "4%"}, "mean coordination number": {"bar": "missed, with an error in a change of 13% (15% among films), against a bar of 10% and 69% for predicting no change", "least_change_taken_as_resolved": "17%"}}}, "atoms_in_the_cell": {"Hf": 23, "O": 68, "Ti": 11}, "density_g_per_cm3": 7.644, "youngs_modulus_gpa": 126.685, "mean_coordination": 6.176, "mean_bond_length_angstrom": 2.058, "formation_energy_ev_per_atom": -3.574, "static_dielectric_constant": 22.922, "refractive_index": 2.179, "tauc_gap_ev": 4.138, "bulk_modulus_gpa": 126.321, "shear_modulus_gpa": 47.524, "electronic_dielectric_constant": 4.557, "hse06_gap_between_levels_at_gamma_ev": 3.993, "failures": [], "structure_from_the_learned_potential": {"cubic_cell_side_angstrom": 10.783, "positions_angstrom": {"Hf": [[4.476, 8.402, 6.311], [7.282, 10.39, 1.937], [10.091, 6.531, 4.21], [4.093, 10.632, 8.781], [8.992, 2.293, 6.983], [2.88, 4.26, 0.203], [2.207, 10.51, 5.222], [5.94, 2.64, 8.322], [0.455, 2.33, 9.846], [0.074, 10.634, 7.813], [6.828, 2.791, 4.545], [4.828, 5.52, 5.3], [4.815, 5.64, 8.856], [2.714, 2.873, 7.289], [3.635, 2.592, 4.002], [0.257, 9.263, 2.127], [8.454, 4.201, 9.849], [9.649, 0.721, 4.172], [5.659, 4.218, 1.635], [1.716, 7.78, 9.754], [9.314, 7.75, 9.705], [7.47, 8.535, 4.867], [2.737, 1.12, 1.323]], "O": [[9.515, 5.497, 2.507], [10.193, 3.572, 8.608], [5.851, 7.003, 10.033], [9.321, 10.261, 2.374], [6.643, 6.039, 1.851], [3.535, 9.089, 4.575], [8.649, 7.758, 3.298], [0.636, 10.462, 3.853], [6.573, 8.988, 6.667], [5.766, 6.591, 7.257], [2.168, 3.529, 9.274], [7.876, 0.945, 0.525], [4.122, 5.783, 1.358], [3.937, 2.973, 1.733], [1.723, 2.657, 3.246], [1.687, 7.865, 0.943], [7.692, 1.24, 3.134], [9.063, 4.606, 6.86], [9.693, 3.205, 0.349], [0.321, 6.497, 6.098], [1.633, 5.19, 1.59], [10.083, 0.718, 9.717], [7.144, 3.494, 0.389], [8.682, 10.031, 5.055], [6.667, 4.683, 5.584], [10.501, 1.168, 6.145], [3.156, 4.098, 5.388], [0.609, 4.878, 4.145], [3.302, 6.666, 6.388], [4.88, 8.7, 8.464], [5.579, 7.316, 4.809], [1.303, 10.595, 1.143], [0.014, 8.878, 9.053], [8.577, 6.031, 10.67], [5.244, 10.721, 1.614], [9.738, 8.04, 0.88], [5.266, 1.639, 4.522], [1.485, 2.722, 0.788], [7.848, 9.234, 9.476], [3.268, 0.478, 3.236], [0.75, 7.609, 3.347], [4.196, 1.717, 7.93], [6.152, 0.575, 9.052], [6.899, 2.308, 6.654], [1.066, 9.582, 6.509], [1.378, 1.369, 8.21], [8.433, 6.818, 5.574], [5.078, 4.167, 3.71], [4.486, 4.146, 7.494], [6.265, 9.641, 3.657], [3.041, 6.159, 3.918], [1.364, 4.455, 6.956], [2.603, 1.672, 5.621], [8.78, 2.496, 5.021], [6.998, 8.444, 1.248], [4.149, 8.211, 2.009], [0.087, 6.344, 9.056], [2.997, 6.144, 9.637], [3.673, 10.183, 6.798], [6.849, 4.624, 8.538], [7.962, 2.351, 8.933], [7.328, 3.614, 2.728], [8.773, 0.294, 7.683], [2.595, 9.37, 9.283], [4.83, 4.135, 10.271], [9.98, 2.43, 2.708], [3.51, 0.9, 10.387], [8.146, 7.023, 8.178]], "Ti": [[5.586, 7.337, 1.042], [0.548, 3.717, 2.563], [2.612, 6.713, 2.229], [8.029, 0.47, 9.395], [8.497, 6.754, 1.707], [8.381, 2.477, 1.644], [7.575, 5.721, 6.827], [10.699, 5.305, 7.561], [6.642, 8.265, 8.375], [1.905, 5.602, 5.419], [4.534, 9.784, 3.006]]}}, "structure_relaxed_by_dft": {"cubic_cell_side_angstrom": 10.75, "positions_angstrom": {"Hf": [[4.454, 8.357, 6.299], [7.225, 10.391, 1.92], [10.059, 6.512, 4.205], [4.094, 10.615, 8.717], [8.977, 2.311, 6.958], [2.88, 4.22, 0.206], [2.178, 10.474, 5.211], [5.915, 2.653, 8.316], [0.49, 2.299, 9.831], [0.062, 10.593, 7.786], [6.802, 2.767, 4.543], [4.812, 5.482, 5.287], [4.795, 5.638, 8.826], [2.705, 2.863, 7.263], [3.624, 2.557, 4.006], [0.249, 9.248, 2.126], [8.452, 4.2, 9.814], [9.613, 0.733, 4.152], [5.647, 4.211, 1.637], [1.711, 7.752, 9.737], [9.286, 7.743, 9.685], [7.437, 8.513, 4.845], [2.857, 1.064, 1.295]], "O": [[9.489, 5.477, 2.502], [10.168, 3.535, 8.576], [5.832, 6.99, 10.007], [9.259, 10.241, 2.344], [6.623, 6.035, 1.853], [3.491, 9.03, 4.556], [8.633, 7.744, 3.295], [0.612, 10.418, 3.842], [6.548, 8.97, 6.638], [5.756, 6.577, 7.225], [2.141, 3.528, 9.237], [7.825, 0.972, 0.524], [4.111, 5.734, 1.358], [3.953, 2.929, 1.733], [1.708, 2.67, 3.268], [1.683, 7.825, 0.956], [7.638, 1.257, 3.122], [9.051, 4.591, 6.817], [9.698, 3.216, 0.351], [0.328, 6.47, 6.084], [1.633, 5.156, 1.579], [10.039, 0.705, 9.692], [7.134, 3.515, 0.381], [8.613, 10.036, 5.033], [6.663, 4.682, 5.55], [10.473, 1.167, 6.12], [3.15, 4.074, 5.383], [0.61, 4.867, 4.133], [3.299, 6.629, 6.394], [4.86, 8.654, 8.411], [5.557, 7.294, 4.795], [1.369, 10.542, 1.16], [0.03, 8.858, 9.038], [8.545, 6.027, 10.642], [5.108, 10.715, 1.597], [9.72, 8.014, 0.887], [5.244, 1.597, 4.553], [1.52, 2.674, 0.808], [7.827, 9.221, 9.455], [3.238, 0.47, 3.281], [0.756, 7.586, 3.339], [4.21, 1.714, 7.843], [6.125, 0.582, 9.033], [6.888, 2.336, 6.639], [1.035, 9.515, 6.49], [1.385, 1.345, 8.179], [8.421, 6.823, 5.58], [5.064, 4.124, 3.705], [4.485, 4.15, 7.458], [6.231, 9.619, 3.621], [3.043, 6.116, 3.917], [1.351, 4.427, 6.921], [2.567, 1.666, 5.612], [8.764, 2.513, 4.996], [6.965, 8.446, 1.229], [4.126, 8.157, 2.023], [0.085, 6.323, 9.04], [2.983, 6.113, 9.627], [3.638, 10.148, 6.763], [6.852, 4.639, 8.507], [7.94, 2.358, 8.907], [7.318, 3.627, 2.728], [8.736, 0.3, 7.648], [2.645, 9.319, 9.297], [4.825, 4.101, 10.208], [9.946, 2.397, 2.687], [3.458, 0.985, 10.249], [8.128, 7.02, 8.156]], "Ti": [[5.559, 7.324, 1.039], [0.55, 3.691, 2.529], [2.605, 6.693, 2.226], [8.017, 0.482, 9.36], [8.474, 6.735, 1.703], [8.355, 2.493, 1.635], [7.556, 5.702, 6.811], [10.671, 5.284, 7.545], [6.633, 8.253, 8.339], [1.896, 5.568, 5.393], [4.485, 9.735, 3.041]]}}, "run_times": ["melt and quench on the learned potential PET-MAD-S 1.6 (with VASP's single points, to correct its pressure), 6 runs (99 to 102 atoms): 4,919 to 9,639 s each on 4 vCPUs (AMD EPYC, Intel Xeon).", "r²SCAN+rVV10 relaxation in VASP, 6 runs (99 to 102 atoms): 336 to 1,054 s each on 16 vCPUs (AMD EPYC, Intel Xeon).", "r²SCAN response to a field in VASP, 4 runs (99 to 102 atoms): 1,313 to 2,227 s each on 16 vCPUs (AMD EPYC, Intel Xeon).", "r²SCAN+rVV10 force constants in VASP, 4 runs (99 to 102 atoms): 646 to 1,865 s each on 16 vCPUs (AMD EPYC, Intel Xeon).", "r²SCAN+rVV10 elastic constants in VASP, with no result: 1,605 s on 16 vCPUs (AMD EPYC).", "HSE06 levels in VASP, 4 runs (99 to 102 atoms): 171 to 482 s each on 16 vCPUs (AMD EPYC, Intel Xeon).", "r²SCAN optical spectrum in VASP, 4 runs (99 to 102 atoms): 770 to 988 s each on 16 vCPUs (AMD EPYC).", "r²SCAN+rVV10 elastic constants in VASP, 5 runs (99 to 102 atoms): 1,239 to 2,542 s each on 16 vCPUs (Intel Xeon)."]}